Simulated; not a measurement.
{"formula": "Ti3W", "space_group": "Fm-3m", "property": "dilute substitutional solute", "of": {"solute": "In"}, "method": {"name": "r²SCAN supercell, relaxed in a fixed cell and corrected for its strain", "program": "dft", "known_error": "In pure non-magnetic metals, plain r²SCAN missed 22 measured heats of solution by 0.13 eV on average and up to 0.5, 32 changes of volume by 0.6 Å³ and up to 3.8, with transition metals' the worst, and 18 bindings with a vacancy by 0.07 eV and up to 0.2, and all three heats at saturation were 0.3 to 0.7 eV too high; no compound was checked; no magnet was checked in this functional."}, "notes": ["One atom of In took the place of one of W or Ti in a ferromagnetic supercell of 64 atoms that repeats every 11.1 Å, and the atoms were relaxed in the fixed cell. Each of three unlike sites was calculated.", "No site between the atoms was calculated. Each relaxation kept its starting symmetry, so a lower form with less would have been missed. Zero-point motion and the entropy of vibrations are left out.", "An element's sites are numbered in the order in which the structure lists them.", "The values leave out spin–orbit coupling.", "The remaining notes are on the crystal's structure and ground state.", "r²SCAN can give a metal moments that are too large, or that the real one lacks, and can choose the wrong order."], "structure": {"cell": {"a": 6.418}, "sites": [["Ti", "4a", 0, 0, 0], ["Ti", "8c", 0.25, 0.25, 0.25], ["W", "4b", 0.5, 0.5, 0.5]], "relaxed_in": "r²SCAN", "starting_structure": "an ordered model of a disordered alloy, made by putting other elements into a structure from the Materials Project or the Crystallography Open Database and relaxing it with the learned potential PET-OMat"}, "values": {"replaces": "W", "heat_of_solution_from_its_element_eV": -1.53, "chemical_potential_of_the_replaced_atom_for_that_heat_from_its_element_eV": -0.11, "heat_of_solution_at_saturation_eV": -0.75, "change_of_volume_Å3_per_solute_atom": 9.2}, "ground_state": {"method": "r²SCAN", "program": "dft", "energy_above_hull_meV_per_atom": 81, "magnetic_order": "ferromagnetic"}, "notes_on_the_results": {"notes": ["Its heat of solution on W is −1.53 eV, counted from tetragonal In (space group I4/mmm), so dissolving it gives off heat. That is for the growth of the host that favours the solute most, with a chemical potential, counted from the element at 0 K, of −0.11 eV for W, in equilibrium with elemental Ti. It would be −0.95 eV on Ti1 and −0.14 eV on Ti2, in the growth that favours each. At saturation the heat on W is −0.75 eV, with chemical potentials, counted from the elements at 0 K, of −0.78 eV for In and −0.11 eV for W, in equilibrium with solid Ti₃In from the Materials Project. With little or no cost even then, it may dissolve far beyond the dilute limit, or form a compound that isn't listed. The host lies 81 meV per atom above its competing phases, which set the chemical potentials. Its own atoms' are on average that much higher, and one element's may be several times that, which would shift the heats.", "Relaxing moves the nearest atoms: 14 Ti by up to 0.14 Å outwards. By the cell's stress and the host's bulk modulus, each atom of In would swell the crystal by 9.2 Å³, or 56% of a mean atom's volume. For the fixed cell's strain, 0.02 eV has been taken off its energy there. The In has next to no moment. It changes the crystal's net moment by −0.32 μB.", "The remaining notes are on the crystal's structure and ground state.", "Another structure of this formula, one from Alexandria in space group P2_1/m, lies 12 meV per atom below the crystal."]}, "run_times": {"this_property": ["Choice of a supercell: 2 s on 16 vCPUs (AMD EPYC).", "r²SCAN single point, 3 runs (4 atoms, 3,456 k-points, spin-polarised): 10 to 15 s each on 4 vCPUs (AMD EPYC), summing to 37 s.", "r²SCAN single point, 3 runs (64 atoms, 6×6×6 k-mesh, spin-polarised): 1.8 to 4.7 min each on 16 vCPUs (AMD EPYC), summing to 8.7 min.", "r²SCAN relaxation in a fixed cell, 6 runs (64 atoms, 3×3×3 k-mesh, spin-polarised): from 48 s (3 steps) to 2.3 min (5 steps) on 16 vCPUs (AMD EPYC), summing to 7.7 min.", "Together these used 4.4 vCPU-hours.", "Its runs, timed or not, include those on the perfect crystal, but not any shared ones behind its elements' energies and its competing phases."]}}